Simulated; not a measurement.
{"formula": "AgP3S6", "space_group": "P2/c", "property": "band gap under pressure", "method": {"name": "r²SCAN+rVV10, from cells of slightly less and more volume with the shape and atoms relaxed, at 0 K", "program": "dft", "known_error": "In our tests of r²SCAN on nine mostly stiff crystals without moments, the gap's dE/d ln V was on average 1.0 eV from the measured one and its dE/dP 7 meV per GPa, though a soft crystal's error per GPa can be many times that."}, "notes": ["Its molecules, chains or layers are only weakly bound to one another, so the modulus, and any slope per GPa, is rough.", "The remaining notes are on the crystal's structure and ground state.", "r²SCAN+rVV10 puts Cu's and Ag's filled d levels too high, so such a compound's gap is typically 0.6 to 1.1 eV too narrow, and can close."], "caution": "Some of these results are doubtful; see the notes after them.", "structure": {"cell": {"a": 6.692, "b": 11.42, "c": 5.857, "beta": 104.94}, "sites": [["Ag", "2e", 0, 0.0472, 0.25], ["P", "2e", 0, 0.3805, 0.25], ["P", "4g", 0.1715, 0.2434, 0.7979], ["S", "4g", 0.2248, 0.2543, 0.4593], ["S", "4g", 0.2437, 0.3915, -0.0103], ["S", "4g", 0.2934, 0.0968, 0.9528]], "relaxed_in": "r²SCAN+rVV10", "starting_structure": "a calculated one from the Open Quantum Materials Database"}, "values": {"gap_slope_with_pressure_meV_per_GPa": -71.3, "gap_slope_with_log_volume_eV": 1.29, "least_direct_gap_slope_with_log_volume_eV": 1.32, "hydrostatic_bulk_modulus_GPa": 18.1}, "ground_state": {"method": "r²SCAN+rVV10", "program": "dft", "energy_above_hull_meV_per_atom": 44, "band_gap_eV": 1.9, "magnetic_order": "none"}, "notes_on_the_results": {"notes": ["With 2% less and more volume (steps of 0.02 in ln V), and the shape and atoms relaxed, the pressure changes by +0.39 and −0.33 GPa, which is a bulk modulus of 18.1 GPa. Each 1% of volume changes a by 0.52%, b by 0.36% and c by 0.11%, and the angles too.", "The r²SCAN+rVV10 gap changes by −26 meV when squeezed and by +26 meV when stretched, so dE/d ln V is 1.29 eV and dE/dP is −71.3 meV per GPa.", "The least direct gap changes by −27 meV when squeezed and by +26 meV when stretched, so its dE/d ln V is 1.32 eV and its dE/dP is −73.0 meV per GPa.", "A small strain leads to a lower energy, so the structure may be unstable, and these results are for it with its symmetry kept."]}, "run_times": {"this_property": ["r²SCAN+rVV10 relaxation in a fixed cell, 9 runs (20 atoms, 100 k-points): from 11 s (1 step) to 56 s (9 steps) on 16 vCPUs (AMD EPYC), summing to 4.5 min.", "r²SCAN+rVV10 single point with band energies, 3 runs (20 atoms, 24 k-points): from 8 s to 10 s (both of those: bands at 41 k-points) on 16 vCPUs (AMD EPYC), summing to 27 s.", "Together these used 79 vCPU-minutes."]}}